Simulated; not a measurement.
{"formula": "Na2Cd2TeO6", "space_group": "C2/m", "property": "band gap under pressure", "method": {"name": "r²SCAN, from cells of slightly less and more volume with the shape and atoms relaxed, at 0 K", "program": "dft", "known_error": "In our tests of r²SCAN on nine mostly stiff crystals without moments, the gap's dE/d ln V was on average 1.0 eV from the measured one and its dE/dP 7 meV per GPa, though a soft crystal's error per GPa can be many times that."}, "notes": ["The slopes leave out spin–orbit coupling, which can change them.", "The remaining notes are on the crystal's structure and ground state.", "The gap of an oxide of Zn, Cd, In or tetravalent Sn in r²SCAN is often half the real one."], "values": {"gap_slope_with_pressure_meV_per_GPa": 40.9, "gap_slope_with_log_volume_eV": -2.31, "least_direct_gap_slope_with_log_volume_eV": -2.15, "hydrostatic_bulk_modulus_GPa": 56.5}, "structure": {"cell": {"a": 5.781, "b": 9.561, "c": 5.789, "beta": 110}, "sites": [["Na", "4g", 0, 0.1734, 0], ["Cd", "4h", 0, 0.3386, 0.5], ["Te", "2c", 0, 0, 0.5], ["O", "4i", 0.2076, 0, 0.2974], ["O", "8j", 0.2063, 0.1467, 0.7052]], "relaxed_in": "r²SCAN", "starting_structure": "a calculated one, made by putting other elements into a structure from the Materials Project or the Crystallography Open Database and relaxing it with the learned potential PET-OMat"}, "ground_state": {"method": "r²SCAN", "program": "dft", "energy_above_hull_meV_per_atom": 26, "band_gap_eV": 2.1, "band_gap_with_spin_orbit_eV": 2.11, "magnetic_order": "none"}, "notes_on_the_results": {"notes": ["With 2% less and more volume (steps of 0.02 in ln V), and the shape and atoms relaxed, the pressure changes by +1.20 and −1.06 GPa, which is a bulk modulus of 56.5 GPa. Each 1% of volume changes a by 0.11%, b by 0.21% and c by 0.50%, and the angles too.", "The r²SCAN gap changes by +47 meV when squeezed and by −45 meV when stretched, so dE/d ln V is −2.31 eV and dE/dP is 40.9 meV per GPa.", "The least direct gap changes by +44 meV when squeezed and by −42 meV when stretched, so its dE/d ln V is −2.15 eV and its dE/dP is 38.1 meV per GPa."]}, "run_times": {"this_property": ["r²SCAN relaxation in a fixed cell, 9 runs (11 atoms, 256 k-points): from 8 s (1 step) to 23 s (4 steps) on 16 vCPUs (Intel Xeon), summing to 2.3 min.", "r²SCAN single point with band energies, 3 runs (11 atoms): from 16 s (63 k-points, bands at 75 k-points) to 17 s (4×4×4 k-mesh, bands at 78 k-points) on 4 vCPUs (Intel Xeon), summing to 50 s.", "Together these used 40 vCPU-minutes."]}}